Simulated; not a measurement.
{"formula": "Sn3Te2Se", "space_group": "P-3m1", "property": "Bader charges", "method": {"name": "r²SCAN+rVV10, with Bader's analysis of the density", "program": "our DFT code", "known_error": "In our tests on over 100 crystals, our DFT code's and VASP's mean charges of an element differed by 0.01 e in the median, and by about 0.3 e at most, in perchlorates, where our DFT code's match a calculation with all the electrons."}, "notes": ["Sites are numbered by element in the order of the structure's list, and are given only where an element's atoms differ by 0.05 e or more.", "A Bader charge is not an oxidation state: in a salt it's usually smaller, and in an alloy it also counts how the atoms share the space.", "Our own script averages the atoms' charges, and gives any maximum of the density on a bond between two like atoms of a non-metal or metalloid to those atoms.", "Electrons between the atoms, as in an electride, count as an atom's unless the density has a maximum there.", "The values leave out spin–orbit coupling.", "The remaining notes are on the crystal's structure and ground state.", "The ground state's two gaps alone don't show whether spin–orbit coupling has inverted the bands."], "caution": "The crystal's structure or ground state is in some doubt; see the notes after the results.", "values": {"mean_charges_e": {"Sn": 0.76, "Te": -0.69, "Se": -0.89}, "charges_of_unlike_sites_e": {"Sn1": 0.69, "Sn2": 0.8}, "mean_basin_volumes_Å3": {"Sn": 25.0, "Te": 37.0, "Se": 30.4}}, "structure": {"cell": {"a": 4.398, "c": 10.709}, "sites": [["Sn", "1a", 0, 0, 0], ["Sn", "2d", "1/3", "2/3", 0.3481], ["Te", "2d", "1/3", "2/3", 0.826], ["Se", "1b", 0, 0, 0.5]], "relaxed_in": "r²SCAN+rVV10", "starting_structure": "a calculated one from the Materials Project"}, "ground_state": {"method": "r²SCAN+rVV10", "program": "our DFT code", "energy_above_hull_meV_per_atom": 19, "magnetic_order": "none"}, "notes_on_the_results": {"notes": ["The remaining notes are on the crystal's structure and ground state.", "The ground state's bands, in r²SCAN+rVV10, touch or overlap only slightly, and that functional can close a real gap."]}, "run_times": {"this_property": ["Our DFT code, r²SCAN+rVV10 single point with Bader charges (6 atoms, 243 k-points): 14 s on 4 vCPUs (AMD EPYC)."]}}